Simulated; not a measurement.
{"formula": "Ti4FeRu5", "space_group": "P4/mmm", "property": "Bader charges", "method": {"name": "r²SCAN, with Bader's analysis of the density", "program": "our DFT code", "known_error": "In our tests on over 100 crystals, our DFT code's and VASP's mean charges of an element differed by 0.01 e in the median, and by about 0.3 e at most, in perchlorates, where our DFT code's match a calculation with all the electrons."}, "notes": ["Sites are numbered by element in the order of the structure's list, and are given only where an element's atoms differ by 0.05 e or more.", "A Bader charge is not an oxidation state: in a salt it's usually smaller, and in an alloy it also counts how the atoms share the space.", "Our own script averages the atoms' charges, and gives any maximum of the density on a bond between two like atoms of a non-metal or metalloid to those atoms.", "Electrons between the atoms, as in an electride, count as an atom's unless the density has a maximum there.", "The remaining notes are on the crystal's structure and ground state.", "r²SCAN puts the magnetic metals Cr, Fe and Co too low in energy beside many of their compounds, so one that has been made can seem unstable, most of all where that element is among its competing phases.", "r²SCAN can give a metal moments that are too large, or that the real one lacks, and can choose the wrong order."], "caution": "The crystal's structure or ground state is in some doubt; see the notes after the results.", "structure": {"cell": {"a": 3.06, "c": 15.16}, "sites": [["Ti", "2g", 0, 0, 0.194], ["Ti", "2g", 0, 0, 0.3979], ["Fe", "1a", 0, 0, 0], ["Ru", "1d", 0.5, 0.5, 0.5], ["Ru", "2h", 0.5, 0.5, 0.0974], ["Ru", "2h", 0.5, 0.5, 0.2985]], "relaxed_in": "r²SCAN", "starting_structure": "a calculated one from the Alexandria database"}, "values": {"mean_charges_e": {"Ti": 1.45, "Fe": 0.52, "Ru": -1.26}, "charges_of_unlike_sites_e": {"Ru1": -1.42, "Ru2": -1.04, "Ru3": -1.41}, "mean_basin_volumes_Å3": {"Ti": 9.1, "Fe": 10.8, "Ru": 19.0}}, "ground_state": {"method": "r²SCAN", "program": "our DFT code", "energy_above_hull_meV_per_atom": 8, "magnetic_order": "antiferromagnetic", "kind_of_order_is_decided_in_this_method": false}, "notes_on_the_results": {"notes": ["The remaining notes are on the crystal's structure and ground state.", "The magnetic order is undecided, since the lowest states are too close to rank with confidence."]}, "run_times": {"this_property": ["Our DFT code, r²SCAN single point with Bader charges (20 atoms, 338 k-points, spin-polarised): 82 s on 16 vCPUs (AMD EPYC)."]}}